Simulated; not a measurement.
{"formula": "MnPd6Sb2", "space_group": "C2/m", "property": "Mössbauer parameters", "of": {"nucleus": "121Sb"}, "method": {"name": "r²SCAN", "program": "dft", "known_error": "In our tests its isomer shifts missed 16 measured ones by 0.5 mm/s on average, and its quadrupole couplings missed 83 measured ones of various elements, three of them Sb's, by 10% in the median."}, "notes": ["The parameters are for atoms at rest. Velocities are for the γ ray of 37.13 keV. The coupling is eQVzz, for the ground level's tabulated quadrupole moment Q of −543 mb (Stone, IAEA, INDC(NDS)-0833, 2021).", "The hyperfine field rests on the calculated magnetic order, leaves out its orbital and dipolar parts, and isn't given as a value. At Sb in Pd₂MnSb it was 15% too large (Phys. Rev. C 13, OSTI 7362589).", "The isomer shift is against InSb, from the density at the nucleus by a straight line that is fitted to the measured shifts of 16 sites. In our tests that line put InSb itself at +0.47 mm/s, and not at zero. How well it ranks similar crystals hasn't been tested.", "Spin–orbit coupling is left out, which can move the gradients at and beside Sb. In our tests it moved some heavy elements' by next to nothing, and Bi's in Bi₂Se₃ by over half.", "The gradients are those of the magnetic state, whose order, uneven filling of the orbitals or slight distortion can give a site a gradient or an asymmetry that the structure's symmetry forbids.", "The remaining notes are on the crystal's structure and ground state.", "r²SCAN can give a metal moments that are too large, or that the real one lacks, and can choose the wrong order."], "values": {"sites": {"Sb": {"isomer_shift_mm_per_s": 1.71, "quadrupole_coupling_mm_per_s": 1.72, "Vzz_1e21_V_per_m2": -3.92, "asymmetry": 0.56, "Vzz_axis": "at 35° to its shortest bond (to Pd)", "contact_hyperfine_field_T": null}}}, "structure": {"cell": {"a": 8.728, "b": 4.213, "c": 8.283, "beta": 105.48}, "sites": [["Mn", "2a", 0, 0, 0], ["Pd", "4i", -0.0029, 0, 0.6802], ["Pd", "4i", 0.3367, 0, 0.4351], ["Pd", "4i", 0.3499, 0, 0.0876], ["Sb", "4i", 0.3155, 0, 0.7522]], "relaxed_in": "r²SCAN", "starting_structure": "a calculated one from the Alexandria database"}, "ground_state": {"method": "r²SCAN", "program": "dft", "energy_above_hull_meV_per_atom": 46, "magnetic_order": "antiferromagnetic"}, "notes_on_the_results": {"notes": ["At Sb the calculation gives a contact hyperfine field of size 22.0 T.", "By Löwdin's projections, Sb's valence shell holds 1.56 s and 3.44 p electrons, of which the p orbital along the axis of Vzz holds 1.16 electrons, and the two across it 1.14 each on average. These counts move charge from anions to cations, so they compare only between sites with like neighbours, and to about 0.03 electron. In our tests an imbalance of under 0.2 electron followed the gradient poorly. In a few test crystals an s electron was worth about −19 mm/s of shift, and a p electron +1."]}, "run_times": {"this_property": ["r²SCAN single point with electric field gradients, 2 runs (18 atoms, spin-polarised): 55 s (288 k-points) and 84 s (648 k-points) on 16 vCPUs (AMD EPYC).", "r²SCAN single point (18 atoms, 288 k-points, spin-polarised): 71 s on 16 vCPUs (AMD EPYC).", "Together these used 56 vCPU-minutes."]}}